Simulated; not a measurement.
{"formula": "Li2MgBr4", "space_group": "Cmmm", "property": "band gap", "method": {"name": "HSE06, without phonons or spin–orbit coupling, but for the values that name the coupling", "program": "dft", "known_error": "In our tests on ten ionic halides to which it gave 4 to 6 eV, HSE06 was 1.1 to 2.6 eV narrower than the measured band gap."}, "notes": ["The change that spin–orbit coupling makes to the gap is from HSE06 made self-consistent with it."], "caution": "The crystal's structure or ground state is in some doubt; see the notes after the results.", "structure": {"cell": {"a": 7.791, "b": 11.025, "c": 3.864}, "sites": [["Li", "4e", 0.25, 0.25, 0], ["Mg", "2c", 0.5, 0, 0.5], ["Br", "4g", 0.2615, 0, 0], ["Br", "4j", 0, 0.2579, 0.5]], "relaxed_in": "r²SCAN", "starting_structure": "a calculated one from the Materials Project"}, "values": {"band_gap_eV": 5.8, "gap_type": "direct", "valence_top_at": "Γ", "conduction_bottom_at": "Γ", "least_direct_gap_eV": 5.8, "band_gap_with_spin_orbit_eV": 5.62, "least_direct_gap_with_spin_orbit_eV": 5.62}, "ground_state": {"method": "r²SCAN", "program": "dft", "energy_above_hull_meV_per_atom": 2, "band_gap_eV": 5.41, "magnetic_order": "none"}, "notes_on_the_results": {"notes": ["The remaining notes are on the crystal's structure and ground state.", "Learned potentials relaxed some other structures of this formula and put them higher, and DFT didn't calculate them, so one may still be lower."]}, "run_times": {"this_property": ["HSE06 single point with band energies (7 atoms, 45 k-points, bands at 4 k-points): 8 s on 16 vCPUs (AMD EPYC).", "r²SCAN+SOC single point with band energies (7 atoms, 45 k-points, with a search for the band edges over many further k-points): 6 s on 16 vCPUs (AMD EPYC).", "HSE06+SOC single point (7 atoms, 45 k-points): 24 s on 16 vCPUs (AMD EPYC).", "Together these used 10 vCPU-minutes."]}}